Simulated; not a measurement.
{"formula": "TiGeMoO6", "space_group": "P-31c", "property": "lattice thermal conductivity", "of": {"temperature_K": 600}, "method": {"name": "the phonons' Boltzmann equation with three-phonon, four-phonon and isotope scattering but none by spins, and wave-like tunnelling between branches, on forces from r²SCAN+U", "program": "The DFT code, phono3py 4.13 and FourPhonon 1.3, with our own scripts for the force constants", "known_error": "In our test of r²SCAN near 300 K on 7 crystals with such strongly damped phonons, it was typically a factor of 1.4 from the measured value, and mostly too low. None of those was a metal or a magnet, or held hydrogen."}, "notes": ["The crystal is taken as perfectly ordered, and any mixing of its elements on one kind of site, as in a solid solution, would usually lower the conductivity, and greatly if their masses differ widely.", "The conductivity is a mean over directions, for the perfect lattice as it is at 0 K, whether or not that survives to this temperature.", "The force constants were fitted to the forces in 40 randomly displaced supercells, with Born charges found by perturbation theory with PBEsol+U, on the crystal as relaxed in that, with a U of 4.38 eV on Mo.", "The strongest bonds set the cubic forces' share, which says little of a loosely held atom.", "The carriers' medians are weighted by the heat that each mode carries, and that of the free path needn't be the product of the other two. These medians follow whichever modes still carry the heat, so more scattering can raise them.", "Branches are counted from the lowest at each wavevector.", "The phonons' mesh has 405 wavevectors, and a listed mode's share of the heat is that of all its equivalent wavevectors together. The modes nearest Γ also stand for the longer waves that the mesh misses, so their shares, and those of the lowest frequencies, depend on the mesh.", "Tunnelling between branches is in the conductivity, and is left out of the shares of the heat and of the medians.", "The heat capacity and the diffusivity too are the vibrations' alone.", "Wavevectors q are in the reciprocal axes of the conventional cell.", "The remaining notes are on the crystal's structure and ground state.", "The gap in r²SCAN+U may be too narrow, but a U on Mo or W can also open a gap in a crystal that is really a metal.", "r²SCAN+U can choose the wrong magnetic order, or give one to a crystal that really has none."], "caution": "Some of these results are doubtful; see the notes after them.", "values": {"conductivity_W_per_m_K": 4.6, "conductivity_by_axis_W_per_m_K": {"a": 4.5, "b": 4.5, "c": 4.8}, "isotopically_pure_conductivity_W_per_m_K": 4.6, "conductivity_in_100_nm_grains_W_per_m_K": 3.9, "conductivity_by_axis_within_one_100_nm_grain_W_per_m_K": {"a": 3.9, "b": 3.9, "c": 4.0}, "frequency_below_which_heat_is_carried_in_100_nm_grains_cm-1": {"50%": 105, "90%": 285}, "percent_of_heat_by_the_lowest_three_branches_in_100_nm_grains": 54, "lattice_thermal_diffusivity_mm2_per_s": 1.3, "isochoric_heat_capacity_MJ_per_m3_K": 3.67, "heat_carriers": {"median_free_path_nm": 12, "median_speed_km_per_s": 3.9, "median_lifetime_ps": 2.8, "percent_of_heat_capacity_that_carries_half_the_heat": 0.86}, "frequency_below_which_heat_is_carried_cm-1": {"50%": 90, "90%": 251}, "percent_of_heat_by_frequency_cm-1": {"0 to 50": 19, "50 to 100": 36, "100 to 150": 15, "150 to 200": 12, "200 to 250": 8, "250 to 300": 3, "300 to 350": 2, "350 to 400": 2, "over 400": 3}, "percent_of_heat_by_branch": {"1": 21, "2": 19, "3": 22, "4": 4, "5": 5, "6": 2, "7 to 54": 27}, "modes_that_carry_the_most_heat": [{"branch": 3, "at": "q = (1/9, 0, 0)", "equivalent_wavevectors": 6, "frequency_cm-1": 73, "speed_km_per_s": 8.2, "lifetime_ps": 6.3, "percent_of_heat": 7.3}, {"branch": 1, "at": "q = (1/9, 0, 1/5)", "equivalent_wavevectors": 12, "frequency_cm-1": 45, "speed_km_per_s": 3.8, "lifetime_ps": 17, "percent_of_heat": 7.2}, {"branch": 3, "at": "q = (0, 0, 1/5)", "equivalent_wavevectors": 2, "frequency_cm-1": 55, "speed_km_per_s": 7.2, "lifetime_ps": 19, "percent_of_heat": 5.3}, {"branch": 3, "at": "q = (1/9, 0, 1/5)", "equivalent_wavevectors": 12, "frequency_cm-1": 90, "speed_km_per_s": 7.5, "lifetime_ps": 2.8, "percent_of_heat": 4.5}, {"branch": 2, "at": "q = (1/9, 0, 0)", "equivalent_wavevectors": 6, "frequency_cm-1": 38, "speed_km_per_s": 4.3, "lifetime_ps": 14, "percent_of_heat": 4.5}, {"branch": 2, "at": "q = (1/9, 0, 1/5)", "equivalent_wavevectors": 12, "frequency_cm-1": 48, "speed_km_per_s": 4.3, "lifetime_ps": 6.5, "percent_of_heat": 3.4}, {"branch": 1, "at": "q = (1/9, 0, 2/5)", "equivalent_wavevectors": 12, "frequency_cm-1": 68, "speed_km_per_s": 3.8, "lifetime_ps": 6.7, "percent_of_heat": 2.2}, {"branch": 1, "at": "q = (1/9, 0, 0)", "equivalent_wavevectors": 6, "frequency_cm-1": 34, "speed_km_per_s": 4.0, "lifetime_ps": 7.5, "percent_of_heat": 2.0}], "heat_capacity_weighted_anharmonic_linewidth_percent_of_frequency": 4.9, "cubic_forces_at_classical_thermal_displacements_percent_of_harmonic": 18, "four_phonon_percent_of_heat_carrying_phonons_scattering": 8, "tunnelling_percent_of_conductivity": 22}, "structure": {"cell": {"a": 4.93, "c": 8.86}, "sites": [["Ti", "2c", "1/3", "2/3", 0.25], ["Ge", "2d", "2/3", "1/3", 0.25], ["Mo", "2b", 0, 0, 0], ["O", "12i", 0.01, 0.3471, 0.6334]], "relaxed_in": "r²SCAN+U (U = 1.4 eV on Ti and 2.7 eV on Mo)", "starting_structure": "a calculated one from the Alexandria database"}, "ground_state": {"method": "r²SCAN+U", "program": "dft", "energy_above_hull_meV_per_atom": 80, "magnetic_order": "antiferromagnetic"}, "notes_on_the_results": {"notes": ["The forces are those of the antiferromagnetic state that was calculated, at 0 K. Its spins or orbitals then have less symmetry than the crystal, so the fit averages the force constants over their domains, and misses the harmonic forces by 1.3%. Heat that the spins carry is left out, and so is their scattering of phonons. That scattering would lower the lattice's part, above all where the spins are disordered. In our test at 300 K, MnF₂, MnO and MnTe, and NiO and Fe₂O₃ with a U, came out at 0.7 to 1.4 times their measured conductivities, but Cr₂O₃ at 3.4 times.", "The conductivity would be 7% higher without four-phonon scattering, and unchanged in the relaxation-time approximation.", "Our own correction for the longest sound waves, which phono3py's mesh samples poorly, gives 11% of the conductivity.", "The grains' walls are taken to scatter every phonon. The conductivity in grains includes 1.0 W/(m K) of tunnelling, which was calculated again with the walls' scattering added to the modes' widths. The values by axis within one grain include tunnelling.", "Tunnelling isn't calculated again for the mean values without four-phonon scattering and with one isotope of each element, but is held at 1.0 W/(m K).", "By the fitted force constants, the lowest optical mode at Γ is 135 cm⁻¹, moving the atoms mostly along c, with 61% of its kinetic energy on Ge and 35% on Ti; and the lowest mode of the waves that double the cell, at A, is 79 cm⁻¹, moving the atoms mostly perpendicular to c, with 31% of its kinetic energy on Mo, 30% on O, 22% on Ge and 16% on Ti. A mode can be low because its atoms are heavy, so these shares needn't show which atom is held most loosely.", "At 600 K its phonons are strongly damped. Heat then also shifts their frequencies, which is left out, and can change the value by a third or more.", "A separate calculation of its harmonic spectrum, by frozen waves, found no imaginary mode at its own wavevectors."]}, "run_times": {"this_property": ["Drawing of randomly displaced supercells: 4 s on 4 vCPUs (Intel Xeon).", "r²SCAN+U single point, 44 runs (spin-polarised): from 44 s (144 atoms, 4 k-points) to 8.8 min (180 atoms, 2×2×2 k-mesh) on 16 vCPUs, summing to 2.0 h.", "PBEsol+U single point, 2 runs (36 atoms, 24 k-points, spin-polarised): 25 to 39 s each on 4 vCPUs (Intel Xeon).", "PBEsol+U single point (36 atoms, 108 k-points, spin-polarised): 62 s on 16 vCPUs (Intel Xeon).", "PBEsol+U search for the lowest filling of the orbitals (36 atoms, 12 k-points, spin-polarised, light settings): 4.3 min on 4 vCPUs (Intel Xeon).", "PBEsol+U relaxation (36 atoms, 24 k-points, spin-polarised, 7 steps): 33 s on 16 vCPUs (Intel Xeon).", "PBEsol+U single point with band energies, 2 runs (36 atoms, 108 k-points, spin-polarised): 19 s (bands at 21 k-points) and 65 s (bands at 73 k-points) on 16 vCPUs.", "PBEsol+U DFPT permittivity and Born charges with their ground state (36 atoms, 60 k-points, further k-points of its own for the field's response, spin-polarised): 6.1 min on 16 vCPUs (Intel Xeon).", "phono3py and FourPhonon, phonon Boltzmann transport with three-phonon scattering and randomly sampled four-phonon processes, after a fit of force constants to given forces (18 atoms, 405 three-phonon q-points): 4.5 min on 16 vCPUs (AMD EPYC).", "Together these used 36 vCPU-hours."]}}